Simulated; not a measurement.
{"formula": "Pd3In2Sb2", "space_group": "P2_1/c", "property": "electric field gradients and quadrupole couplings", "method": {"name": "r²SCAN", "program": "our DFT code", "known_error": "In our tests on 74 crystals, 83 quadrupole couplings of various elements lay typically 10% from the measured ones, and within 25% four times in five, though small ones can be far off."}, "notes": ["The gradients are for atoms at rest. Vzz is the tensor's principal value of largest size. A coupling is the size of eQVzz/h, for the isotope's tabulated quadrupole moment Q (Stone, IAEA, INDC(NDS)-0833, 2021). A site's number counts its element's sites in the structure's order.", "Spin–orbit coupling is left out, which can move the gradients at and beside In and Sb. In our tests it moved some heavy elements' by next to nothing, and Bi's in Bi₂Se₃ by over half."], "caution": "Some of these results are doubtful; see the notes after them.", "structure": {"cell": {"a": 6.852, "b": 7.146, "c": 6.83, "beta": 113.23}, "sites": [["Pd", "2a", 0, 0, 0], ["Pd", "4e", 0.2729, 0.0003, 0.7759], ["In", "4e", 0.1385, 0.6647, 0.8874], ["Sb", "4e", 0.3704, 0.169, 0.1628]], "relaxed_in": "r²SCAN", "starting_structure": "a calculated one from the Alexandria database"}, "values": {"sites": {"Pd1": {"Vzz_1e21_V_per_m2": -7.71, "asymmetry": 0.95, "isotope": "105Pd", "quadrupole_coupling_size_MHz": 123, "highest_NQR_line_MHz": 32.8}, "Pd2": {"Vzz_1e21_V_per_m2": 5.83, "asymmetry": 0.86, "isotope": "105Pd", "quadrupole_coupling_size_MHz": 93.0, "highest_NQR_line_MHz": 25.2}, "In": {"Vzz_1e21_V_per_m2": 14.0, "asymmetry": 0.25, "isotope": "115In", "quadrupole_coupling_size_MHz": 261, "highest_NQR_line_MHz": 43.3}, "Sb": {"Vzz_1e21_V_per_m2": 20.7, "asymmetry": 0.12, "Vzz_axis": "at 82° to its shortest bond (to Pd)", "isotope": "121Sb", "quadrupole_coupling_size_MHz": 272, "highest_NQR_line_MHz": 81.3}}}, "ground_state": {"method": "r²SCAN", "program": "our DFT code", "energy_above_hull_meV_per_atom": 78, "magnetic_order": "none"}, "notes_on_the_results": {"notes": ["Among the atoms of Sb, Vzz lies along 2 different directions.", "By Löwdin's projections, Sb's p orbital along the axis of Vzz holds 0.98 electrons, and the two across it 1.13 each on average. These counts move charge from anions to cations, so they compare only between sites with like neighbours, and to about 0.03 electron. In our tests an imbalance of under 0.2 electron followed the gradient poorly.", "The gradient at Pd1 and Pd2 is what is left of large parts that cancel. In our repeats of gradients over 0.3 × 10²¹ V/m² that passed our other checks, our DFT code's and VASP's sizes differed by over a quarter at 3 of 36 sites of Pd and 12 of 55 of Pt.", "At Pd1, Pd2 and In, a coarser mesh of k-points may change the gradient by up to a quarter, or by 0.04 × 10²¹ V/m² where it is small.", "Where the asymmetry is near 1, Vzz's sign and axis say little.", "The remaining notes are on the crystal's structure and ground state.", "The crystal's relaxation moved far from the starting structure."]}, "run_times": {"this_property": ["Our DFT code, r²SCAN single point with electric field gradients, 2 runs (14 atoms): 9 s (300 k-points) and 31 s (576 k-points) on 16 vCPUs.", "Our DFT code, r²SCAN single point (14 atoms, 300 k-points): 14 s on 16 vCPUs (AMD EPYC).", "Together these used 14 vCPU-minutes."]}}